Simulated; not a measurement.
{"formula": "AgHg2AlTe4", "space_group": "I-42m", "property": "point defect", "of": {"defect": "Mg on Al's site"}, "method": {"name": "r²SCAN+rVV10 supercell at one k-point, searched from several starting structures in PBEsol, corrected for its size, and set against HSE06's band edges", "program": "VASP 6.6.1, with our DFT code for the band edges and the permittivity, and pydefect 0.10.1 for the correction", "known_error": "Twenty-four acceptors' levels were 0.26 eV from measured ones on average, and mostly too deep; formation energies were 0.5 eV off for Schottky and Frenkel pairs, nearly all in halides, and a like calculation of neutral oxygen vacancies was 0.8 eV off."}, "notes": ["Charges from +1 to −1 were calculated, in a supercell of 48 atoms whose images lie 11.9 Å apart. There, at one mean-value k-point, away from Γ, VASP relaxed eight defect structures with PBEsol, and then, with r²SCAN+rVV10, the best at each charge that the defect held. A relaxation stops, often at its first step in the second functional, once it is predicted to gain under 4 meV more in the first or 8 meV in the second, and that gain is counted. One that runs out of steps may have up to 50 meV left. The size correction (after Kumagai and Oba) uses a static permittivity of 14.5 to 18.3 by axis.", "Only the nearest neighbours are listed, so longer bonds may be left out.", "The remaining notes are on the crystal's structure and ground state.", "The ground state's two gaps alone don't show whether spin–orbit coupling has inverted the bands.", "r²SCAN+rVV10 puts Cu's and Ag's filled d levels too high, so such a compound's gap is typically 0.6 to 1.1 eV too narrow, and can close.", "With spin–orbit coupling a gap in r²SCAN+rVV10 is usually too narrow, unless the bands are inverted, so it needn't be nearer the real one than the gap without."], "values": {"host_band_gap_eV": 0.97, "stable_charges": [0, -1], "transition_levels": [{"charges": "0/-1", "above_valence_band_eV": 0.02, "below_conduction_band_eV": 0.95, "kind": "shallow acceptor"}], "formation_energy_with_fermi_level_at_valence_band_top_eV": {"0": 0.88, "-1": 0.91}, "formation_energy_with_fermi_level_in_mid_gap_eV": 0.42, "growth_for_these_energies": {"favours_the_defect": "most", "chemical_potentials_from_elements_at_0_K_eV": {"Mg": -1.97, "Al": -1.34}, "in_equilibrium_with": ["solid AgAlTe₂ from the Materials Project", "solid Ag₂Te from the Materials Project", "solid MgTe from the Materials Project", "solid MgTe₂ from the Materials Project"]}}, "structure": {"cell": {"a": 6.433, "c": 12.531}, "sites": [["Ag", "2a", 0, 0, 0], ["Hg", "4d", 0, 0.5, 0.25], ["Al", "2b", 0, 0, 0.5], ["Te", "8i", 0.2401, 0.2401, 0.3834]], "relaxed_in": "r²SCAN+rVV10", "starting_structure": "a calculated one from the Alexandria database"}, "ground_state": {"method": "r²SCAN+rVV10", "program": "our DFT code", "energy_above_hull_meV_per_atom": 2, "magnetic_order": "none"}, "notes_on_the_results": {"notes": ["Aligned by the mean electrostatic potential, HSE06's valence-band top lies 0.25 eV below r²SCAN+rVV10's, and its conduction-band bottom 0.19 eV above r²SCAN+rVV10's, whose gap is 0.53 eV with the supercell's settings. These values leave out spin–orbit coupling, which narrows the ground state's gap by 0.21 eV. Unless it is said below, a deep level stays put while those edges move, so its depth changes by that edge's shift.", "The level (0/−1) is shallow: no deeper state of its hole was found by a search that began in PBEsol, and a hydrogen-like model with a calculated band mass of 0.48 free-electron masses binds it by roughly 0.023 eV.", "At a charge of −1, it has 4 Te at 2.74 Å, where Al had 4 Te at 2.63 Å.", "These energies put the crystal 2 meV per atom above its competing phases of other formulas, which is within the functional's error, so it is taken as level with them, which narrows the chemical potentials' range or fixes them.", "With the Fermi level less than 0.06 eV below the conduction-band bottom its energy is below zero, so it would form until it had pushed the Fermi level back."]}, "run_times": {"this_property": ["Our DFT code, r²SCAN single point, 2 runs (8 atoms): 5 s (32 k-points) and 15 s (147 k-points) on 4 vCPUs (AMD EPYC).", "Our DFT code, r²SCAN single point with band energies, 3 runs (8 atoms): from 11 s (75 k-points, bands at 4 k-points) to 24 s (5×5×5 k-mesh, bands at 61 k-points) on 4 vCPUs (AMD EPYC), summing to 50 s.", "Our DFT code, HSE06 single point with band energies (8 atoms, 75 k-points, bands at 2 k-points): 68 s on 16 vCPUs (AMD EPYC).", "Our DFT code, HSE06 single point (8 atoms, 75 k-points): 53 s on 16 vCPUs (AMD EPYC).", "Our DFT code, r²SCAN DFPT Γ-point phonons, permittivity and Born charges with their ground state (8 atoms, 147 k-points, further k-points of its own for the field's response): 84 s on 16 vCPUs (AMD EPYC).", "pydefect, finite-size charge corrections, 7 runs: 2 s each on 4 vCPUs (AMD EPYC), summing to 14 s.", "Its runs, timed or not, include those on the perfect crystal, and any on an element, but not those behind its hull of competing phases."]}}